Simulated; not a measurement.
{"formula": "GaO", "space_group": "Immm", "property": "electronic permittivity and Born charges", "method": {"name": "HSE06 perturbation theory, with the ions held, on the structure from r²SCAN", "program": "dft", "known_error": "In our tests of HSE06 on 19 crystals without moments, the electronic permittivity was typically 2% from the measured one, and at worst 35% too low."}, "notes": ["The indices and the reflectance, at normal incidence, hold well below the gap and above the vibrations, and the polarisability is by Clausius and Mossotti's relation. A single permittivity is a mean over directions, and the single index and the reflectance follow from the mean electronic permittivity. The principal indices are listed lowest first, and the birefringence is their spread.", "Tensors have x along a and y in the plane of a and b, and a Born tensor is that of the atom at its site's listed position, with a row for each direction of the field.", "The structure's stability wasn't tested in HSE06.", "The remaining notes are on the crystal's structure and ground state.", "The crystal lies 73 meV per atom above another structure of this formula, one from our own calculations in space group Pbca.", "The gap in r²SCAN is typically 20 to 30% too narrow, by our tests."], "values": {"electronic_permittivity": 4.25, "refractive_index": 2.06, "principal_refractive_indices": [2.012, 2.033, 2.139], "birefringence": 0.127, "reflectance_below_the_gap": 0.12, "electronic_polarisability_Å3_per_formula_unit": 3.32, "electronic_permittivity_tensor": [[4.13, 0, 0], [0, 4.05, 0], [0, 0, 4.58]], "born_charges_e": [{"site": "Ga", "mean": 2.46, "tensor": [[2.39, 0, 0], [0, 2.77, 0], [0, 0, 2.23]]}, {"site": "O", "mean": -2.46, "tensor": [[-2.39, 0, 0], [0, -2.77, 0], [0, 0, -2.23]]}]}, "structure": {"cell": {"a": 3.29, "b": 3.954, "c": 8.229}, "sites": [["Ga", "4i", 0, 0, 0.1472], ["O", "4j", 0.5, 0, 0.2734]], "relaxed_in": "r²SCAN", "starting_structure": "a calculated one from the Alexandria database"}, "ground_state": {"method": "r²SCAN", "program": "dft", "energy_above_hull_meV_per_atom": 73, "magnetic_order": "none"}, "notes_on_the_results": {"notes": ["The field's first k-mesh was too coarse, so HSE06's response is from a finer one."]}, "run_times": {"this_property": ["HSE06 single point (4 atoms, 96 k-points): 6 s on 16 vCPUs (AMD EPYC).", "HSE06 DFPT permittivity and Born charges with their ground state, 2 runs (4 atoms): 22 min (96 k-points) and 29 min (384 k-points) on 16 vCPUs (AMD EPYC).", "Together these used 14 vCPU-hours."]}}